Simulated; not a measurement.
{"title": "On NiF₂(110), one Ni atom takes 1 Cl in exchange for the surface's halide", "sort": "ligand exchange", "process": "A model of a step in thermal atomic layer etching. Materials and reagents are varied systematically, so this pair needn't be a known or workable etch.", "surface": "NiF₂(110). The reacting atom is one of the top Ni atoms, chosen for its low coordination. It starts with 5 F as neighbours, of which no F is terminal.", "notation": "Each energy is that of its equation's right side less the left, so it's negative where energy is released. What isn't in square brackets is a gas.", "series": [{"series": "On fluorides and fluorinated surfaces, a metal atom takes 1 Cl in exchange for the surface's halide", "what_changes": "the surface", "here": "NiF₂(110)"}, {"series": "On the (110) face of a rutile difluoride, a metal atom takes 1 Cl in exchange for the surface's halide", "what_changes": "the compound", "here": "NiF₂"}, {"series": "On NiF₂(110), one Ni atom takes 1 of an anionic ligand in exchange for the surface's halide", "what_changes": "the ligand", "here": "Cl"}, {"series": "On NiF₂(110), one Ni atom takes one Cl after another", "what_changes": "their number", "here": 1}], "method": {"slab": "The slab was cut from the crystal, at r²SCAN+rVV10's lattice, as a stoichiometric and nonpolar one whose ending the learned potential PET-MAD chose. Both its sides were relaxed in r²SCAN+rVV10 before its lowest atoms were held. Its ions start in high spin, in an antiferromagnetic order. The searches for lower electronic states keep that order, and no Hubbard U is used. For this record DFT relaxed all but the 30 held atoms of the slab's 108 (Ni₃₆F₇₂), in a periodic cell of 11.26 by 11.26 Å at 109° (1.20 nm²) that is 30 Å high.", "dft": "Plane-wave PAW DFT in our DFT code, with a cutoff of 570 eV (around which the plane waves fade out), the Γ point alone, Gaussian smearing of 0.02 eV and a dipole correction. Each gas is one molecule in a box, at the same cutoff. Structures were converged on r²SCAN+rVV10's own forces, to 0.03 eV/Å unless a doubt says otherwise, by our optimiser, in which a learned potential only chooses the next point. Each energy is then a single point with a search for lower electronic states, magnetic ones included. The values in HSE06-D3(BJ), rev-vdW-DF2, RPBE and ωB97M-V are such single points on r²SCAN+rVV10's structures, and not those methods' own minima or saddles. RPBE has no dispersion term, so can put a state that dispersion binds, as it does a large adsorbed molecule, far too high.", "search": "Each changed surface was searched with the potential PET-MAD-S 1.6, learned from r²SCAN without spin, with D3(BJ) added, in 144 to 528 relaxations from random starts, short hot dynamics, ligands placed anew and hops of anions. That potential was shown Mg in place of Ni, and Zn for the reacting atom. The lowest forms were then annealed and ranked again by a second learned potential, for further starts. Only forms in which every ligand is whole and bonded to the reacting atom, and no other metal atom has moved by over 1.6 Å, were counted. Those counts include a deeper search, from new starts and with more moves of anions, for the surface without its Ni atom and 2 F. The vacancy was also searched without the limit on moves. More starts were then made from these states' forms and their relatives' (with other ligands, or more or fewer, on this slab or a like one), and most were first relaxed and ranked with a second learned potential. Such a start led DFT to the given form of [the surface without its Ni atom and 2 F]. This record's counts and times leave out that ranking, and the starts that weren't kept. Molecules' shapes and spins were searched with the learned potential OrbMol-v2. DFT relaxed the lowest one or few of each, and its own lowest is given. A lower form may exist.", "crystal": "The bulk crystal is NiF₂ in the space group P4_2/mnm, relaxed in r²SCAN+rVV10, with a 5×5×7 mesh of k-points. It starts as an antiferromagnet, and its largest moment in μB ends at 1.8 in HSE06-D3(BJ), 1.6 in RPBE, 1.6 in rev-vdW-DF2, 1.7 in r²SCAN+rVV10 and 1.8 in ωB97M-V."}, "known_errors": ["This sort missed our check against the temperatures at which chlorosilanes and TiCl₄ begin to etch fluoride powders, which tests only an order. Over 17 cases, the energy of an atom's whole removal from one flat face in r²SCAN+rVV10 put 28 of 38 like pairs (74%) in the measured order, where the mark was 75% and chance gives 50%. Those cases rest on seven slabs, and no other ligand or sort of surface was tested.", "A search with twice the effort and another seed led DFT to a form of one of the changed surfaces over 0.1 eV lower in 11 of 46 repeated cases (by up to 1.33 eV). Those repeats were made without any deeper search. On halides, slabs with 1.5 to 2.1 times the atoms changed 12 cases' energies by 0.076 eV on average (2.1% of their mean size), and by at most 0.22. VASP, on the same structures and where it found the same total moments, changed 26 cases' energies by 0.035 eV on average (1.3% of their mean size), and by at most 0.18. A finer k-mesh changed 24 cases' energies by 0.007 eV on average (0.2% of their mean size), and by at most 0.08.", "With two or more ligands on the atom, one search alone can miss a far lower form. ", "Molecules and crystals passed our check of the changes between like cases, against measured or tabulated enthalpies, which include the vibrations that these energies lack. r²SCAN+rVV10's mean errors, with their shares of the enthalpies' mean size, were 0.17 eV (5%) for 19 sublimations of halides, 0.10 eV (9%) for 13 gaseous dimers and adducts, 0.31 eV (33%) for 9 gas reactions that each exchange two to four F for Cl (half of it from InF₃ alone) and 0.33 eV (35%) for 4 reactions that form gaseous acetylacetonates. In the first two groups its values mostly lie above the enthalpies. On r²SCAN+rVV10's structures the four shares were 4, 8, 50 and 52% in HSE06-D3(BJ); 11, 10, 39 and 46% in rev-vdW-DF2; 43, 42, 41 and 53% in RPBE; 4, 5, 35 and 24% in ωB97M-V.", "Energies are electronic ones, extrapolated to no smearing, with no zero-point, thermal or entropy terms and no spin–orbit coupling. They hold for this slab and coverage, and the slab's size wasn't varied for this case.", "These are differences between minima. No barrier was calculated, nor any decomposition of the ligands, and each gas is the one written molecule, though some would condense or form larger ones."], "values": [{"quantity": "energy to take up the last ligand from its acid", "definition": "[the starting surface] + HCl → [the surface with 1 Cl on its Ni atom and 1 F fewer] + HF", "eV": {"r²SCAN+rVV10": 0.0, "HSE06-D3(BJ)": 0.01, "rev-vdW-DF2": -0.16, "RPBE": 0.17, "ωB97M-V": 0.06}, "agreement": "The 4 methods with dispersion disagree on the sign, and span 0.22 eV."}, {"quantity": "energy for the atom to leave with its ligands", "definition": "[the surface with 1 Cl on its Ni atom and 1 F fewer] → [the surface without its Ni atom and 2 F] + NiFCl", "eV": {"r²SCAN+rVV10": 4.93, "HSE06-D3(BJ)": 4.46, "rev-vdW-DF2": 3.58, "RPBE": 1.92, "ωB97M-V": 4.89}, "agreement": "The 4 methods with dispersion agree on the sign, and span 1.35 eV, or 27% of r²SCAN+rVV10's value. RPBE, without dispersion, has the same sign as r²SCAN+rVV10."}, {"quantity": "energy for the atom to leave as its plain halide", "definition": "[the starting surface] → [the surface without its Ni atom and 2 F] + NiF₂", "eV": {"r²SCAN+rVV10": 5.49, "HSE06-D3(BJ)": 5.05, "rev-vdW-DF2": 3.97, "RPBE": 2.62, "ωB97M-V": 5.47}, "agreement": "The 4 methods with dispersion agree on the sign, and span 1.52 eV, or 28% of r²SCAN+rVV10's value. RPBE, without dispersion, has the same sign as r²SCAN+rVV10."}, {"quantity": "energy of the whole removal from this site", "definition": "[the starting surface] + HCl → [the surface without its Ni atom and 2 F] + NiFCl + HF", "eV": {"r²SCAN+rVV10": 4.94, "HSE06-D3(BJ)": 4.47, "rev-vdW-DF2": 3.42, "RPBE": 2.09, "ωB97M-V": 4.94}, "agreement": "The 4 methods with dispersion agree on the sign, and span 1.52 eV, or 31% of r²SCAN+rVV10's value. RPBE, without dispersion, has the same sign as r²SCAN+rVV10."}, {"quantity": "energy of the vacancy's healing", "definition": "[the surface without its Ni atom and 2 F] → [the surface without its Ni atom and 2 F, with its other metal atoms free to change sites]", "eV": {"HSE06-D3(BJ)": -0.96, "rev-vdW-DF2": -0.67, "RPBE": -0.61, "ωB97M-V": -1.03}}, {"quantity": "energy of the whole removal from the bulk crystal", "definition": "[one Ni atom's share of the bulk crystal] + HCl → NiFCl + HF", "eV": {"r²SCAN+rVV10": 2.97, "HSE06-D3(BJ)": 2.65, "rev-vdW-DF2": 1.9, "RPBE": 1.0, "ωB97M-V": 2.95}, "agreement": "The 4 methods with dispersion agree on the sign, and span 1.07 eV, or 36% of r²SCAN+rVV10's value. RPBE, without dispersion, has the same sign as r²SCAN+rVV10."}, {"quantity": "energy to take up the last ligand from another reagent", "definition": "[the starting surface] + SiCl₄ → [the surface with 1 Cl on its Ni atom and 1 F fewer] + SiFCl₃", "eV": {"r²SCAN+rVV10": -0.54, "HSE06-D3(BJ)": -0.43, "rev-vdW-DF2": -0.64, "RPBE": -0.29, "ωB97M-V": -0.47}, "agreement": "The 4 methods with dispersion agree on the sign, and span 0.21 eV, or 39% of r²SCAN+rVV10's value. RPBE, without dispersion, has the same sign as r²SCAN+rVV10."}, {"quantity": "energy of the whole removal from this site by that reagent", "definition": "[the starting surface] + SiCl₄ → [the surface without its Ni atom and 2 F] + NiFCl + SiFCl₃", "eV": {"r²SCAN+rVV10": 4.39, "HSE06-D3(BJ)": 4.03, "rev-vdW-DF2": 2.94, "RPBE": 1.63, "ωB97M-V": 4.42}, "agreement": "The 4 methods with dispersion agree on the sign, and span 1.48 eV, or 34% of r²SCAN+rVV10's value. RPBE, without dispersion, has the same sign as r²SCAN+rVV10."}], "notes": ["In the search for the surface with 1 Cl on its Ni atom and 1 F fewer, DFT met a form 0.35 eV lower in which a ligand was no longer bonded to the reacting atom. That form was passed over, so the state may be metastable.", "In rev-vdW-DF2 a slab has next to no gap where r²SCAN+rVV10 gives it one, so those values are less sure.", "The energies of leaving and removal are to the vacancy at the atom's own site. Adding the energy of healing gives them once its neighbours have moved.", "HSE06-D3(BJ)'s values are less sure, since the program warned of the surface without its Ni atom and 2 F (dispersion reference change)."], "states": {"about": "All of these are r²SCAN+rVV10's, unless a key names another method. An atom's number is its place in the cell, and a bonded neighbour is any atom within about 1.3 times the sum of the covalent radii. Atoms' moments are Hirshfeld's. A slab's gap and edges are those of the whole thin slab at its k-points, surface states and underside included, so they aren't the material's own. Where a molecule has no bound empty level, its LUMO is a state of its box. The dipole is the whole cell's, and is positive where its positive end is on top. Numbers differ from state to state. Positions are those of the reacting atom, its ligands and their bonded neighbours, or of the atoms around a vacancy, with the vacuum along +z.", "each": [{"state": "the starting surface", "formula": "Ni₃₆F₇₂", "bonded_neighbours_Å": {"Ni36": "F79 1.94, F92 1.97, F89 1.97, F96 1.97, F82 1.97"}, "bonds_that_tie_it_to_the_surface_Å": {"Ni36": [1.94, 1.97, 1.97, 1.97, 1.97]}, "bader_charges_e": {"Ni36": 1.47}, "moments_muB": {"cell": 0.0, "Ni36": 1.75, "sizes on the other Ni": "1.72 to 1.75"}, "gap_eV": {"r²SCAN+rVV10": 1.68, "HSE06-D3(BJ)": 4.32}, "band_edges_from_the_vacuum_eV": {"r²SCAN+rVV10": {"highest_filled": -7.09, "lowest_empty": -5.41}, "HSE06-D3(BJ)": {"highest_filled": -8.61, "lowest_empty": -4.3}}, "dipole_e_Å": 0.01, "positions_Å": "Ni36 -0.57 4.46 13.76; F79 -0.59 4.43 11.82; F82 -2.53 4.34 13.92; F89 1.39 4.58 13.86; F92 -1.09 6.36 13.86; F96 -0.04 2.57 13.92"}, {"state": "the surface with 1 Cl on its Ni atom and 1 F fewer", "formula": "Ni₃₆ClF₇₁", "other_starts_relaxed_by_dft_lie_higher_by_eV": [0.71], "bonded_neighbours_Å": {"Ni36": "F92 1.95, F79 1.95, F89 1.99, F82 2.00, Cl108 2.26"}, "bonds_that_tie_it_to_the_surface_Å": {"Ni36": [1.95, 1.95, 1.99, 2.0]}, "ligands'_bonds_to_metal_atoms_Å": ["Cl: Cl108–Ni19 2.36, Cl108–Ni35 2.26, Cl108–Ni36 2.26"], "rise_from_its_starting_place_Å": 0.01, "bader_charges_e": {"Ni36": 1.4, "Cl108": -0.54}, "moments_muB": {"cell": 0.0, "Ni36": 1.73, "sizes on the other Ni": "1.71 to 1.75"}, "gap_eV": {"r²SCAN+rVV10": 1.5, "HSE06-D3(BJ)": 4.2}, "band_edges_from_the_vacuum_eV": {"r²SCAN+rVV10": {"highest_filled": -7.06, "lowest_empty": -5.56}, "HSE06-D3(BJ)": {"highest_filled": -8.6, "lowest_empty": -4.39}}, "dipole_e_Å": 0.03, "positions_Å": "Ni19 -1.23 0.91 13.91; Ni35 2.06 2.82 13.78; Ni36 -0.48 4.64 13.78; F79 -0.62 4.39 11.85; F82 -2.46 4.45 14.04; F89 1.49 4.72 13.55; F92 -1.05 6.50 13.62; Cl108 0.04 2.69 14.80"}, {"state": "HCl", "formula": "HCl", "bonded_neighbours_Å": {"H1": "Cl2 1.28"}, "bader_charges_e": {"H1": 0.29, "Cl2": -0.29}}, {"state": "HF", "formula": "HF", "bonded_neighbours_Å": {"H1": "F2 0.92"}, "bader_charges_e": {"H1": 0.72, "F2": -0.72}}, {"state": "the surface without its Ni atom and 2 F", "formula": "Ni₃₅F₇₀", "other_starts_relaxed_by_dft_lie_higher_by_eV": [0.14, 0.14, 0.57], "bonded_neighbours_Å": {"F78": "Ni16 1.91, Ni18 1.91", "F91": "Ni27 1.89, Ni30 1.90", "F88": "Ni25 1.89, Ni35 1.90", "F81": "Ni21 1.89, Ni30 1.90", "F95": "Ni19 1.89, Ni35 1.90", "Ni27": "F91 1.89, F98 1.91, F92 1.96, F89 2.01, F90 2.06", "Ni25": "F88 1.89, F97 1.91, F86 1.96, F89 2.01, F87 2.06", "Ni21": "F81 1.89, F96 1.91, F83 1.96, F80 2.01, F82 2.06"}, "moments_muB": {"cell": -2.0, "sizes on the other Ni": "1.72 to 1.76"}, "gap_eV": {"r²SCAN+rVV10": 1.38, "HSE06-D3(BJ)": 4.0}, "dipole_e_Å": 0.45, "positions_Å": "Ni21 -3.81 2.78 13.78; Ni25 2.66 6.13 13.78; Ni27 -0.04 8.06 13.78; F78 -0.59 4.43 11.79; F81 -2.70 4.29 13.97; F88 1.55 4.61 13.94; F91 -1.11 6.51 13.94; F95 -0.04 2.39 13.97"}, {"state": "NiFCl", "formula": "NiClF", "bonded_neighbours_Å": {"Ni1": "F2 1.71, Cl3 2.03"}, "bader_charges_e": {"Ni1": 1.12, "F2": -0.64, "Cl3": -0.48}, "moments_muB": {"molecule": 2.0, "Ni1": 1.6, "Cl3": 0.23, "F2": 0.17}, "homo_lumo_gap_eV": {"r²SCAN+rVV10": 2.18, "HSE06-D3(BJ)": 4.57}, "positions_Å": "Ni1 7.92 8.09 8.11; F2 7.07 9.03 9.26; Cl3 8.93 6.98 6.75"}, {"state": "NiF₂", "formula": "NiF₂", "bonded_neighbours_Å": {"Ni1": "F3 1.70, F2 1.70"}, "bader_charges_e": {"Ni1": 1.26, "F3": -0.63}, "moments_muB": {"molecule": 2.0, "Ni1": 1.64, "F2": 0.18, "F3": 0.18}}, {"state": "the surface without its Ni atom and 2 F, with its other metal atoms free to change sites", "formula": "Ni₃₅F₇₀", "other_starts_relaxed_by_dft_lie_higher_by_eV": [0.0], "bonded_neighbours_Å": {"Ni27": "F91 1.92, F78 1.94, F81 1.98, F99 1.99, F97 2.00", "F78": "Ni27 1.94, Ni16 2.00, Ni18 2.00", "F91": "Ni27 1.92, Ni30 1.92", "F81": "Ni30 1.97, Ni27 1.98, Ni21 2.00", "Ni35": "F74 1.94, F85 1.96, F99 1.96, F93 1.99, F97 1.99", "Ni19": "F95 1.92, F98 1.96, F80 2.02, F94 2.04, F64 2.05, F99 2.05", "Ni25": "F89 1.89, F88 1.92, F86 1.97, F87 2.02, F97 2.03", "F88": "Ni25 1.92, Ni23 1.96"}, "moments_muB": {"cell": -2.0, "sizes on the other Ni": "1.72 to 1.77"}, "gap_eV": {"r²SCAN+rVV10": 1.51, "HSE06-D3(BJ)": 4.19}, "dipole_e_Å": 0.5}, {"state": "SiCl₄", "formula": "SiCl₄", "bonded_neighbours_Å": {"Si1": "Cl3 2.02, Cl2 2.02, Cl5 2.02, Cl4 2.02"}, "bader_charges_e": {"Si1": 3.03, "Cl5": -0.76}}, {"state": "SiFCl₃", "formula": "SiCl₃F", "bonded_neighbours_Å": {"Si1": "F2 1.57, Cl3 2.01, Cl4 2.01, Cl5 2.01"}, "bader_charges_e": {"Si1": 3.14, "F2": -0.86, "Cl5": -0.76}}]}, "run_times": ["r²SCAN+rVV10 relaxation in our DFT code, with the learned potential PET-MAD choosing the steps, 10 runs (105 to 108 atoms): 235 to 772 s each on 16 vCPUs (AMD EPYC, AMD EPYC 9755, Intel Xeon).", "r²SCAN+rVV10 single point in our DFT code, with a search for lower electronic states, 10 runs (105 to 108 atoms): 151 to 336 s each on 16 vCPUs (AMD EPYC, AMD EPYC 9755, Intel Xeon, Intel Xeon 6975P-C).", "search for low forms with the learned potential PET-MAD and D3(BJ), 6 runs (105 to 108 atoms): 775 to 3,221 s each on 16 vCPUs (AMD EPYC, Intel Xeon).", "rev-vdW-DF2 single point in our DFT code, with a search for lower electronic states, 4 runs (105 to 108 atoms): 124 to 190 s each on 16 vCPUs (AMD EPYC, AMD EPYC 9755, Intel Xeon).", "RPBE single point in our DFT code, with a search for lower electronic states, 4 runs (105 to 108 atoms): 64 to 189 s each on 16 vCPUs (AMD EPYC, AMD EPYC 9755, AMD EPYC 9R45, Intel Xeon).", "HSE06-D3(BJ) single point in our DFT code, with a search for lower electronic states, 3 runs (105 to 108 atoms): 355 to 1,352 s each on 16 vCPUs (AMD EPYC, Intel Xeon).", "ωB97M-V single point in our DFT code, with a search for lower electronic states, 3 runs (105 to 108 atoms): 1,122 to 6,798 s each on 16 vCPUs (AMD EPYC, Intel Xeon).", "anneals by molecular dynamics, and relaxations with a learned potential, and not DFT, 3 runs (105 to 108 atoms): 104 to 120 s each on one shared H100.", "search for a molecule's low forms with the learned potential OrbMol-v2, 6 runs (2 to 5 atoms): 9 to 18 s each on 8 vCPUs (AMD EPYC, Intel Xeon).", "r²SCAN+rVV10 relaxation of a molecule in our DFT code, with the learned potential OrbMol-v2 choosing the steps, 6 runs (2 to 5 atoms): 12 to 226 s each on 16 vCPUs (AMD EPYC, Intel Xeon).", "r²SCAN+rVV10 single point of a molecule in our DFT code, with a search for lower electronic states, 6 runs (2 to 5 atoms): 31 to 243 s each on 8 vCPUs (AMD EPYC).", "rev-vdW-DF2 single point of a molecule in our DFT code, with a search for lower electronic states, 6 runs (2 to 5 atoms): 18 to 178 s each on 8 vCPUs (AMD EPYC, Intel Xeon).", "RPBE single point of a molecule in our DFT code, with a search for lower electronic states, 6 runs (2 to 5 atoms): 9 to 151 s each on 8 vCPUs (AMD EPYC, Intel Xeon).", "HSE06-D3(BJ) single point of a molecule in our DFT code, with a search for lower electronic states, 4 runs (2 to 5 atoms): 17 to 28 s each on 8 vCPUs (AMD EPYC).", "ωB97M-V single point of a molecule in our DFT code, with a search for lower electronic states, 4 runs (2 to 5 atoms): 60 to 99 s each on 8 vCPUs (AMD EPYC).", "HSE06-D3(BJ) single point in our DFT code, with a search for lower electronic states (105 atoms): 24 s on one H100.", "ωB97M-V single point in our DFT code, with a search for lower electronic states (105 atoms): 47 s on one H100.", "HSE06-D3(BJ) single point of a molecule in our DFT code, with a search for lower electronic states (3 atoms): 53 s on 16 vCPUs (AMD EPYC).", "ωB97M-V single point of a molecule in our DFT code, with a search for lower electronic states (3 atoms): 92 s on 16 vCPUs (AMD EPYC).", "HSE06-D3(BJ) single point of a molecule in our DFT code, with a search for lower electronic states (3 atoms): 16 s on one H200.", "ωB97M-V single point of a molecule in our DFT code, with a search for lower electronic states (3 atoms): 18 s on one H200.", "r²SCAN+rVV10 single point of the bulk crystal in our DFT code, with a search for lower electronic states (6 atoms): 13 s on 16 vCPUs (Intel Xeon).", "rev-vdW-DF2 single point of the bulk crystal in our DFT code, with a search for lower electronic states (6 atoms): 5 s on 16 vCPUs (AMD EPYC).", "RPBE single point of the bulk crystal in our DFT code, with a search for lower electronic states (6 atoms): 11 s on 16 vCPUs (AMD EPYC).", "HSE06-D3(BJ) single point of the bulk crystal in our DFT code, with a search for lower electronic states (6 atoms): 12 s on one H100.", "ωB97M-V single point of the bulk crystal in our DFT code, with a search for lower electronic states (6 atoms): 13 s on one H100."]}